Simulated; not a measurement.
{"fragment": "BBB", "formula": "B3", "face": "tetragonal MoSi₂(112)", "about": "Part of a survey of atoms and small clusters of C, B, Si and P, some with N or O, which a precursor or co-reactant might leave in the thermal atomic layer deposition of MoSi2 on itself. The slab was cut from the crystal at rev-vdW-DF2's lattice (a = 3.215, c = 7.867 Å), and is 8.3 Å thick, with its lowest 57% of atoms held and Si outermost. In rev-vdW-DF2 it had the lowest surface energy of 19 endings of 9 low-index faces that aren't polar, each in its smallest cell, at chemical potentials midway between those of the film's equilibria with its two neighbouring solids. In rev-vdW-DF2's tests of this slab with Cl, CO and an adatom, a finer k-mesh than the energies' moved an energy of adsorption by up to 0.02 eV (1.8%), a wider cell (where the site was the same) by 0.03 eV (2.3%), and more held layers by 0.09 eV (7.4%), where the percentages are of those energies' mean size. Its outer atoms shift off their symmetric places, in patterns that lie within 0.02 eV a cell of one another. The film is taken to be this form of the crystal, though it may grow in another, or be amorphous.", "method": "Plane-wave PAW DFT. rev-vdW-DF2 made the structures and vibrations, from starts that learned potentials proposed, and r²SCAN+rVV10, optB88-vdW and RPBE are single points on those structures. optB88-vdW is close kin to rev-vdW-DF2, so their agreement shows little, and RPBE has no dispersion, so it binds large fragments too weakly. A star marks what is adsorbed. Each fragment is alone in its cell on a clean face, where a film that grows is crowded and rough. Energies are electronic, with no zero-point energy unless they say so. The slab is Mo24Si60, with its lowest 48 atoms held, in a cell of 1.24 nm² by 22.5 Å, with a dipole correction. Its k-mesh is 2×2 shifted for structures and 3×3 for energies, which are extrapolated from a Gaussian smearing of 0.2 eV. Each energy had a search for lower electronic states. rev-vdW-DF2's also tested for a magnet, and the other methods have spin only where it found one. Free molecules and solids were relaxed in rev-vdW-DF2 too, in cells and meshes of their own, and each method has one cutoff for them and the slab. Atoms count as bonded within 1.22 times the sum of their covalent radii plus 0.1 Å, and hollows of different stacking aren't told apart. Wavenumbers are with the slab held still, so by the reduced mass the stretch of a bond to one of its atoms is too low, by up to about half where that atom is much the lighter.", "search": "The learned potential PET-MAD relaxed 112 starts, which were made by docking it at random sites. It then tried 64 changes to the lowest. Another learned potential relaxed 144 more starts. DFT relaxed 3 of the proposed structures.", "known_errors": ["Against 9 binding energies of H, O and small molecules on Ru, Rh and Ir, derived from measurements, the mean absolute error was 0.33 eV (29% of the mean size) in rev-vdW-DF2, 0.49 (43%) in r²SCAN+rVV10, 0.33 (29%) in optB88-vdW and 0.29 (25%) in RPBE. In rev-vdW-DF2, all of them were too strong. RPBE's error is mostly that of NH₃ and two alkanes, which it binds too weakly or not at all. In rev-vdW-DF2, 7 differences between them of over 0.2 eV (0.61 on average) were 25% off, and 100% had the right sign. So rev-vdW-DF2 missed our pass mark (0.2 eV and 25%, with differences under 50% off and 85% right in sign). Trends between faces are barely tested. No measured case had a halogen, a precursor or a large ligand, or was on Mo or a compound.", "No measured case had B, Si, P, a bare cluster or a C–C scission, and the error in an energy of formation grows with each atom.", "A random 75 early fragments were searched again, about three times as hard and from another seed. In rev-vdW-DF2 that found a state over 0.1 eV lower (3% of a mean formation energy) in 6 of them, by at most 0.8 eV. The larger ones among them had had about 50 to 65 starts on PET-MAD, where later ones have 112."], "first_starts_that_became_something_else_on_PET-MAD": {"cyclo[BBB]*": 21}, "formation_energy_eV": {"reaction": "3 BH3(g) → BBB* + 4.5 H2(g)", "rev-vdW-DF2": -1.93, "r²SCAN+rVV10": -1.85, "optB88-vdW": -1.54, "RPBE": -1.37, "range": "0.56 eV, 33% of their mean size (0.39 eV without RPBE)", "signs": "agree"}, "formation_energy_per_atom_eV": {"rev-vdW-DF2": -0.64, "r²SCAN+rVV10": -0.62, "optB88-vdW": -0.51, "RPBE": -0.46}, "in_rev-vdW-DF2": {"bonded": "B to 1 Mo and 2 Si (×2); B to 1 Mo and 3 Si", "bonds_to_the_slab_Å": {"B1–Si(s)": [1.94, 1.99], "B1–Mo(s)": [2.41], "B2–Si(s)": [2.18, 2.41], "B2–Mo(s)": [2.48], "B3–Si(s)": [2.05, 2.15, 2.19], "B3–Mo(s)": [2.68]}, "own_bonds_Å": {"B1–B2": 1.63, "B2–B3": 1.68}, "bader_charge_e": -2.13, "bader_charges_e": {"B1": -1.13, "B2": -0.12, "B3": -0.88}, "work_function_eV": {"clean": 4.58, "with_it": 4.81}, "d_band_centre_of_the_bonded_atoms_when_clean_eV": -0.28, "largest_move_of_a_slab_atom_Å": 0.52, "wavenumbers_cm-1": "268 319 338 375 437 482 519 837 1051", "poses_and_their_eV_above_it_on_the_structures_mesh": [["B to 1 Mo and 2 Si (×2); B to 1 Mo and 3 Si", 0.0], ["B to 1 Mo and 4 Si; B to 1 Mo and 1 Si; B to 1 Mo and 2 Si", 0.23], ["B to 1 Mo and 3 Si; B to 1 Mo and 1 Si; B to 1 Mo and 2 Si", 0.42]], "structure_Å": "B1 0.00 0.00 0.84; B2 -0.81 -1.41 0.79; B3 -0.36 -2.94 0.27; Mo(s) -1.28 -0.01 -1.20; Si(s) 1.22 -0.94 -0.40; Si(s) 0.22 1.83 0.23; Si(s) -2.90 -1.53 0.18; Si(s) -0.51 -2.43 -1.81; Mo(s) 1.90 -3.26 -1.14; Si(s) -2.05 -4.11 -0.51; Si(s) 0.34 -4.87 0.11"}, "run_times": ["a search for a fragment's poses with the learned potential PET-MAD (87 atoms): 471 s on 16 vCPUs (AMD EPYC).", "relaxations with a learned potential, and not DFT (87 atoms): 18 s on one shared H100.", "rev-vdW-DF2 relaxation of a slab, 4 runs (84 to 87 atoms): 23 to 67 s each on 16 vCPUs (AMD EPYC, Intel Xeon).", "rev-vdW-DF2 single point on a slab, with a search for lower electronic states, 3 runs (84 to 87 atoms): 14 to 589 s each on 16 vCPUs (AMD EPYC, Intel Xeon).", "r²SCAN+rVV10 single point on a slab, with a search for lower electronic states, 2 runs (84 to 87 atoms): 67 to 140 s each on 16 vCPUs (AMD EPYC, Intel Xeon).", "optB88-vdW single point on a slab, with a search for lower electronic states, 2 runs (84 to 87 atoms): 36 to 39 s each on 16 vCPUs (AMD EPYC).", "RPBE single point on a slab, with a search for lower electronic states, 2 runs (84 to 87 atoms): 15 to 159 s each on 16 vCPUs (AMD EPYC, Intel Xeon).", "rev-vdW-DF2 force constants of an adsorbate by finite differences in the DFT code (87 atoms): 608 s on 16 vCPUs (Intel Xeon)."]}